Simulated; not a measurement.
{"formula": "Ca2SiSe4", "space_group": "Pnma", "property": "point defect", "of": {"defect": "P on Si's site"}, "method": {"name": "HSE06 supercell at one k-point, with the atoms held where r²SCAN+rVV10 left them after a search in PBEsol, and corrected for its size", "program": "VASP 6.6.1, with our DFT code for the band gap and the permittivities, and pydefect 0.10.1 for the correction"}, "notes": ["Charges from +1 to −1 were calculated, in a supercell of 56 atoms whose images lie 10.7 Å apart. There, at one mean-value k-point, away from Γ, VASP relaxed eleven defect structures with PBEsol, and then, with r²SCAN+rVV10, the best at each charge that the defect held. A relaxation stops, often at its first step in the second functional, once it is predicted to gain under 4 meV more in the first or 8 meV in the second, and that gain is counted. One that runs out of steps may have up to 50 meV left. The size correction (after Kumagai and Oba) uses a static permittivity of 7.8 to 8.6 by axis.", "Only the nearest neighbours are listed, so longer bonds may be left out.", "The remaining notes are on the crystal's structure and ground state.", "The gap in r²SCAN+rVV10 is typically 20 to 30% too narrow, by our tests."], "caution": "Some of these results are doubtful; see the notes after them.", "values": {"host_band_gap_eV": 3.46, "stable_charges": [1, 0, -1], "transition_levels": [{"charges": "+1/0", "above_valence_band_eV": 2.17, "below_conduction_band_eV": 1.28}, {"charges": "0/-1", "above_valence_band_eV": 2.39, "below_conduction_band_eV": 1.07}]}, "structure": {"cell": {"a": 14.038, "b": 8.527, "c": 6.521}, "sites": [["Ca", "4a", 0, 0, 0], ["Ca", "4c", 0.2275, 0.25, 0.4767], ["Si", "4c", 0.4074, 0.25, 0.9005], ["Se", "4c", 0.0586, 0.25, 0.7297], ["Se", "4c", 0.4085, 0.25, 0.2464], ["Se", "8d", 0.1702, 0.5399, 0.2606]], "relaxed_in": "r²SCAN+rVV10", "starting_structure": "a calculated one from the Materials Project"}, "ground_state": {"method": "r²SCAN+rVV10", "program": "our DFT code", "energy_above_hull_meV_per_atom": 8, "magnetic_order": "none"}, "notes_on_the_results": {"notes": ["VASP then ran HSE06 on three of the defect's structures and on the perfect cell, with the atoms held. Those are the states that were stable in r²SCAN or might become so, and the hybrid hasn't tested any other charge. The valence-band top is the perfect cell's highest level, moved by r²SCAN's step from its k-point to the true top, and the gap of 3.5 eV is HSE06's by our DFT code.", "As the Fermi level rises through the gap, the defect's charge goes from +1 to 0, then −1. (+1/0) lies 2.17 eV above the valence-band top and 1.28 eV below the conduction-band bottom. (0/−1) lies 2.39 eV above the valence-band top and 1.07 eV below the conduction-band bottom.", "Counting from the valence-band top, the study from r²SCAN+rVV10's energies, in the same gap, has (+1/0) at 1.96 eV; (0/−1) at 2.26 eV.", "At a charge of +1, it has 4 Se at 2.20 to 2.23 Å, where Si had 4 Se at 2.26 to 2.29 Å. At a charge of 0, with one unpaired electron and 87% of the atoms' spin on four Se and one P, it has 4 Se at 2.33 Å, where Si had 4 Se at 2.26 to 2.29 Å. At a charge of −1, it has 4 Se at 2.42 to 2.54 Å, where Si had 4 Se at 2.26 to 2.29 Å.", "The charge 0 is stable by only 0.11 eV, which is within this method's error, so it may not be stable at all. HSE06 often makes so wide a gap too narrow, by a few tenths of an eV or, in the widest, by over 2 eV, so levels may lie further from one edge or both than is given, and one just inside the true gap may be missed.", "The remaining notes are on the crystal's structure and ground state.", "Learned potentials relaxed some other structures of this formula and put them higher, and DFT didn't calculate them, so one may still be lower."], "on_the_method": {"known_error": "Twenty donors' levels were 0.13 eV from measured ones on average, but the eight deeper than 0.1 eV were 0.3 off and the worst 1.2."}}, "run_times": {"this_property": ["Our DFT code, r²SCAN single point (28 atoms, 12 k-points): 21 s on 4 vCPUs (AMD EPYC).", "Our DFT code, r²SCAN single point (28 atoms, 48 k-points): 18 s on 16 vCPUs (AMD EPYC).", "Our DFT code, r²SCAN single point with band energies, 3 runs (28 atoms, 12 k-points): from 12 s (bands at 12 k-points) to 42 s (bands at 80 k-points) on 16 vCPUs (AMD EPYC), summing to 78 s.", "Our DFT code, HSE06 single point with band energies (28 atoms, 18 k-points, bands at 3 k-points): 4.7 min on 32 vCPUs (AMD EPYC).", "Our DFT code, r²SCAN single point with band energies (28 atoms, 30 k-points, bands at 4 k-points): 15 s on 16 vCPUs (AMD EPYC).", "Our DFT code, r²SCAN DFPT Γ-point phonons, permittivity and Born charges with their ground state (28 atoms, 24 k-points, further k-points of its own for the field's response): 3.1 min on 16 vCPUs (AMD EPYC).", "pydefect, finite-size charge corrections, 12 runs: 2 to 3 s each on 4 vCPUs (AMD EPYC), summing to 35 s.", "Its runs, timed or not, include those on the perfect crystal, and the semilocal search for the defect's structures."]}}